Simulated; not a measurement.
{"reaction": "Sb(tBu)3 → SbH(tBu)2 + Me2C=CH2", "what": "β-Hydride elimination from tBu in tris(tert-butyl)antimony, in the gas", "ligands": {"tBu": "tert-butyl"}, "about": "Each species is calculated as one uncharged molecule in vacuum, in its lowest form found, whatever its form in a real solid, liquid or vapour. Molecules are chosen to fill series, and some have never been made.", "series": ["β-Hydride elimination from tBu in M(tBu)3, in the gas", "β-Hydride elimination from X in SbX3, in the gas"], "method": {"program": "The DFT code, in Gaussian basis sets, with all electrons and scalar relativity (X2C).", "structures": "Shapes, conformers and spins were searched with the learned potential OrbMol-v2. The lowest few of each spin were then relaxed in PBE0-D3(BJ), which also gave the harmonic vibrations. That used x2c-TZVPPall on C and H, and the energies' basis on other atoms.", "energies": "Single points on those structures, each with a search for lower electronic states, in x2c-TZVPPall (quadruple zeta from K on) with added diffuse functions, and with no counterpoise correction. Open shells are unrestricted, and so is a singlet where that lowers it. Each species has the spin that is lowest in ωB97M-V, which is the main method. ωB97M(2) is a double hybrid.", "CCSD(T)": "On restricted Hartree–Fock orbitals, in x2c-TZVPPall, plus MP2's change on going to x2c-QZVPPall with added diffuse functions. Hf to Hg instead have cc-pwCVTZ-PP and cc-pwCVQZ-PP, with core potentials. The valence is correlated, with any shells just under it, and the rest is frozen. It isn't extrapolated to a complete basis.", "thermal_terms": "An ideal gas at 1 bar, of rigid rotors with PBE0-D3(BJ)'s unscaled harmonic vibrations. The entropy of modes under about 100 cm⁻¹ is damped by Grimme's formula. Only one conformer counts, so entropies and free energies of floppy molecules are rough. All the methods share these terms, and the spin–orbit shift.", "charges_and_bond_orders": "Intrinsic charges and spin populations come from the DFT code's own form of intrinsic atomic orbitals, and bond orders are Wiberg–Mayer indices in similar orbitals.", "spin_orbit_coupling": "Its shift is that of self-consistent two-component PBE0, in a triple-zeta basis with spin–orbit core potentials on heavy atoms. A light degenerate radical has its first-order lowering instead, and a free F, Cl or Br atom has its hydride's shift plus that lowering (an atom's from the DFT code's built-in PBE atom)."}, "check_against_measurements": "This kind of step is unchecked, as the check had no such case. On 16 measured enthalpies of reductive elimination (of H2, CH4, SiH4 or a halogen, mostly from groups 13 and 14), ωB97M-V is off by a mean of 11 kJ/mol (3.7%), and passes the marks that were set beforehand.", "check_of_the_search": "Of 139 random reactions that were searched again, with 2.5 times the effort and other random starts, 0 of 263 species and 2 of 32 saddles came out over 4 kJ/mol lower. The largest fall in a barrier was 41 kJ/mol (13%). The reaction enthalpies moved by a mean of 0.1 kJ/mol (0.04%). That leaves out 1 whose repeat hadn't ended.", "products_less_reactants": {"enthalpy_at_298_K_kJ_per_mol": {"ωB97M-V": 68.0, "PBE0-D3(BJ)": 74.8, "r²SCAN-D4": 64.4, "ωB97M(2)": 72.0, "CCSD(T)": 72.2}, "agreement": "The 5 values agree on its sign. They span 10 kJ/mol, or 15% of ωB97M-V's.", "its_parts_kJ_per_mol": {"ωB97M-V electronic energy": 85.1, "spin–orbit shift": 0.1, "PBE0-D3(BJ) zero-point energy": -18.7, "heating to 298 K": 1.6}, "PBE0-D3(BJ)_entropy_at_298_K_J_per_mol_K": 203, "ωB97M-V_Gibbs_energy_at_1_bar_kJ_per_mol": {"298 K": 8, "500 K": -33, "700 K": -73}, "D3(BJ)_dispersion's_part_of_PBE0's_value_kJ_per_mol": 30.3}, "barrier": {"path": "One step, in the reactant's spin, in which a hydrogen moves from the ligand's β carbon to the centre, through a four-membered ring. No other mechanism was searched, and one may be faster.", "no_result": "In 32 tries the learned potential OrbMol-v2 found no saddle point that joins these reactants and products. That doesn't show that there is none."}, "species": [{"species": "Sb(tBu)3", "name": "tris(tert-butyl)antimony", "formula": "C12H27Sb", "spin": "singlet", "starts_relaxed": {"by the learned potential": 32, "by DFT, until clearly higher": 1}, "in_PBE0-D3(BJ)": {"bonds_to_the_centre": [{"ligand": "tBu", "count": 3, "distances_Å": {"Sb–C": 2.224}, "bond_order": 0.86, "relaxed_force_constant_N_per_m": 160, "ligand's_intrinsic_charge_e": -0.19}], "angles_degrees": {"C–Sb–C": [103]}, "centre's_charge_e": {"intrinsic": 0.57, "Bader": 0.94}, "dipole_moment_D": 0.9, "highest_filled_level_eV": -5.87, "orbital_gap_eV": 5.63, "zero_point_energy_kJ_per_mol": 956.5, "entropy_at_298_K_J_per_mol_K": 560, "strongest_harmonic_infrared_bands_[cm⁻¹,km/mol]": [[1182, 70], [3012, 549], [3083, 60], [3100, 72], [3129, 93]], "atoms_Å": "Sb 0.000 0.000 0.000; C 0.919 2.472 1.528; C 0.235 1.159 1.884; C 1.190 0.345 2.750; C -1.045 1.440 2.653; H 1.215 2.989 2.450; H 0.265 3.147 0.975; H 1.825 2.316 0.937; H 0.769 -0.616 3.049; H 1.419 0.903 3.667; H 2.135 0.151 2.237; H -0.810 2.036 3.545; H -1.527 0.525 2.998; H -1.770 2.003 2.066; C -1.603 -2.476 -0.643; C -1.595 -1.467 0.500; C -1.163 -2.190 1.768; C -2.989 -0.892 0.687; H -0.620 -2.932 -0.786; H -1.905 -2.032 -1.593; H -2.312 -3.281 -0.416; H -0.146 -2.584 1.690; H -1.831 -3.042 1.947; H -1.212 -1.551 2.650; H -3.032 -0.147 1.481; H -3.373 -0.435 -0.226; H -3.683 -1.700 0.956; C 0.068 2.293 -1.958; C -1.034 1.432 -1.349; C -1.674 0.621 -2.467; C -2.079 2.322 -0.698; H 0.823 1.686 -2.462; H 0.577 2.910 -1.216; H -0.366 2.969 -2.706; H -0.963 -0.064 -2.936; H -2.529 0.039 -2.122; H -2.037 1.300 -3.249; H -2.539 2.963 -1.461; H -1.648 2.981 0.055; H -2.879 1.750 -0.227"}}, {"species": "SbH(tBu)2", "name": "bis(tert-butyl)hydridoantimony", "formula": "C8H19Sb", "spin": "singlet", "starts_relaxed": {"by the learned potential": 32, "by DFT, until clearly higher": 1}, "in_PBE0-D3(BJ)": {"bonds_to_the_centre": [{"ligand": "H", "count": 1, "distances_Å": {"Sb–H": 1.715}, "bond_order": 0.96, "relaxed_force_constant_N_per_m": 218, "ligand's_intrinsic_charge_e": -0.12}, {"ligand": "tBu", "count": 2, "distances_Å": {"Sb–C": 2.21}, "bond_order": 0.88, "relaxed_force_constant_N_per_m": 168, "ligand's_intrinsic_charge_e": -0.18}], "angles_degrees": {"C–Sb–C": [105], "C–Sb–H": [93, 94]}, "centre's_charge_e": {"intrinsic": 0.48, "Bader": 0.95}, "dipole_moment_D": 0.98, "highest_filled_level_eV": -6.25, "orbital_gap_eV": 5.92, "zero_point_energy_kJ_per_mol": 654.5, "entropy_at_298_K_J_per_mol_K": 473, "strongest_harmonic_infrared_bands_[cm⁻¹,km/mol]": [[1926, 158], [3011, 275], [3016, 60], [3084, 73], [3093, 58]], "atoms_Å": "Sb 0.000 0.000 0.000; H 1.199 1.214 0.179; C -2.916 0.817 0.497; C -1.547 1.167 1.061; C -1.308 2.666 0.995; C -1.460 0.704 2.510; H -3.102 -0.260 0.509; H -3.698 1.290 1.103; H -3.042 1.171 -0.528; H -2.081 3.188 1.575; H -0.339 2.937 1.419; H -1.347 3.051 -0.023; H -1.645 -0.368 2.610; H -0.481 0.917 2.948; H -2.210 1.230 3.114; C 1.024 0.105 -2.798; C -0.310 0.438 -2.141; C -1.385 -0.502 -2.668; C -0.678 1.880 -2.436; H 1.821 0.770 -2.459; H 0.938 0.218 -3.886; H 1.334 -0.924 -2.600; H -2.362 -0.305 -2.220; H -1.490 -0.375 -3.752; H -1.136 -1.549 -2.482; H 0.066 2.578 -2.048; H -0.740 2.029 -3.522; H -1.649 2.152 -2.019"}}, {"species": "Me2C=CH2", "name": "isobutene", "formula": "C4H8", "smiles": "C=C(C)C", "spin": "singlet"}], "run_times": ["search over shapes, conformers and spins, with the learned potential OrbMol-v2, 3 runs (12 to 40 atoms): 18 to 434 s each on 4 vCPUs (AMD EPYC, Intel Xeon).", "PBE0-D3(BJ) relaxations and vibrations, in the DFT code, 2 runs (28 to 40 atoms): 196 to 382 s each on 16 vCPUs (AMD EPYC).", "single points in four functionals, with PBE0's charges and bond orders, in the DFT code, 2 runs (28 to 40 atoms): 122 to 258 s each on 16 vCPUs (AMD EPYC).", "PBE0-D3(BJ) relaxations and vibrations, in the DFT code (12 atoms): 16 s on 4 vCPUs (AMD EPYC).", "single points in four functionals, with PBE0's charges and bond orders, in the DFT code (12 atoms): 53 s on 4 vCPUs (AMD EPYC).", "PBE0 single points without and with spin–orbit coupling, in the DFT code (40 atoms): 24 s on 16 vCPUs (AMD EPYC).", "CCSD(T) in a triple-zeta basis, and MP2 in a quadruple-zeta one, in the DFT code, 2 runs (28 to 40 atoms): 35 to 88 s each on one H200.", "PBE0 single points without and with spin–orbit coupling, in the DFT code (28 atoms): 18 s on 8 vCPUs (AMD EPYC).", "PBE0 single points without and with spin–orbit coupling, in the DFT code (12 atoms): 4 s on 4 vCPUs (AMD EPYC).", "CCSD(T) in a triple-zeta basis, and MP2 in a quadruple-zeta one, in the DFT code (12 atoms): 16 s on 8 vCPUs (AMD EPYC).", "search for the saddle point, with the learned potential OrbMol-v2 (40 atoms): 2,827 s on 4 vCPUs (AMD EPYC)."]}